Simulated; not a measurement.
{"property": "migration barrier of a dopant or an impurity", "host": "GaP", "host_structure": "zinc-blende", "guest": "V", "defect": "interstitial V", "charge": 2, "unpaired_electrons": 3, "choice_of_charge": "A rough first look in r²SCAN tried the charges +4, +3, +2, +1 and 0, and set aside +3, for which it had no lowest form that held its carriers. This one was taken as the lowest of the rest over part of the gap. It needn't be the stable one at a given Fermi level.", "definition": "The highest point of the lowest path that was found on which the guest can travel without end in at least one direction, counted from the defect's lowest form (a form is a relaxed local minimum), at a fixed charge and spin. As for diffusion in equilibrium, the path needn't pass through that form, though a guest that starts there has to get out of it first. The guest may take a host atom's site while that atom stays beside it (within 3.3 Å for the lowest form, unless the path has a lower one, and about 4.7 Å on the way, or 0.3 Å more in the larger cell). It leaves out the energy to form the defect, and any trapping at others.", "method": "Plane-wave PAW DFT in our DFT code, on the host's r²SCAN lattice, with the supercell fixed and all atoms free. Forms were relaxed from many starts and joined by climbing-image elastic bands, in r²SCAN at 420 eV, in 64 sites with 2×2×2 k-points. The search then went on from its low forms and hops in 216 sites with one mean-value k-point. In all it took 67 relaxations and 23 bands in r²SCAN. r²SCAN's barrier is from single points on the deciding structures, at 520 eV with 2×2×2 k-points. HSE06's adds to each of those the change from r²SCAN to HSE06 in the 64-site cell, where both relaxed the forms and the bands. HSE06 had no search of its own. The number of unpaired electrons was held, and a path on which it changes could be lower. A charged cell has a uniform background, and no correction, which would nearly cancel in a barrier. There is no zero-point, thermal, spin–orbit or added dispersion term.", "known_errors": "Against measured barriers of interstitials, r²SCAN missed 13 in covalent semiconductors, mostly silicon, by 0.11 eV on average (at worst 0.75 too low); 5 of H, Li and He in TiO₂, SnO₂ and In₂O₃ by 0.42 eV on average (at worst 1.15 too low); and 10 loosely measured ones, most in nitrides, by 0.43 eV on average (at worst 1.15 too low). HSE06 did about as well. None was of a halogen or in HfO₂, ZrO₂ or Al₂O₃, and a measured barrier can include trapping or be along a harder direction. The search can miss a lower form or path. A second one, with other random starts and twice the effort, moved 3 of 97 barriers by over 0.1 eV. VASP, on the same structures, came within 0.02 eV of 18 r²SCAN barriers of closed-shell defects in hosts with a gap, on average, and 0.11 at worst.", "migration_barrier_eV": {"r2SCAN": 1.58, "HSE06": 1.65}, "r2SCAN_barrier_is_for_travel": "in all three dimensions", "directions": {"about": "These are r²SCAN's as relaxed, and those by extent count from form A. Directions and planes are in the conventional cell, and stand for their equivalents, which together may span more dimensions than one path does. All but the lowest had a lighter search, and so are upper bounds.", "r2SCAN_barriers_by_extent_of_travel_eV": {"in all three dimensions": 1.57}}, "path": {"about": "Structures and energies here are r²SCAN's as relaxed, before the final single points, and energies count from form A. A letter stands for all of a form's copies by symmetry, and a hop may be taken either way. Up to five of the lowest forms are listed, with those on the path. Other atoms than those named may lie well off their sites.", "forms": {"A": {"r2SCAN_energy_eV": 0.0, "is": "V between the sites. Nearest to the guest are 4 Ga at 2.58 Å and 6 P at 2.70 Å."}, "B": {"r2SCAN_energy_eV": 0.59, "is": "V between the sites. Nearest to the guest are 4 P at 2.41 Å and 6 Ga at 2.84 to 2.85 Å."}}, "hops": [{"hop": 1, "between": ["A", "B"], "largest_moves": "V by 2.4 Å", "r2SCAN_energies_along_it_eV": [0.0, 0.49, 1.57, 1.42, 0.84, 0.59], "is_the_highest": true, "its_moments_or_occupations_change_on_the_way": true}], "a_sequence_of_hops_that_repeats": [1, 1], "at_the_highest_saddle": "Nearest to the guest are 3 P at 2.34 to 2.40 Å and 3 Ga at 2.50 to 2.56 Å."}, "other_spins_with_energies_over_this_lowest_form": [{"unpaired_electrons": 1, "lowest_form_eV": {"r2SCAN_in_the_smaller_cell": 0.75}, "top_of_its_path_eV": {"r2SCAN_in_the_smaller_cell": 2.08}}], "r2SCAN_as_relaxed_by_sites_in_the_supercell_eV": {"64": 1.6, "216": 1.57, "64, for the larger cell's form and saddle": 1.6}, "structures": {"about": "The cells are the host's r²SCAN ones. The atoms are those within 4.5 Å of the guest, in Å from it, as r²SCAN relaxed them. The saddle needn't lie beside the lowest form.", "space_group": "F-43m (216)", "conventional_cell_ang": [[5.451, 0.0, 0.0], [0.0, 5.451, 0.0], [0.0, 0.0, 5.451]], "supercell_ang": [[0.0, -16.353, 0.0], [-16.353, 0.0, 0.0], [0.0, 0.0, -16.353]], "lowest_form": ["V 0.00 0.00 0.00", "Ga -1.49 1.49 1.49", "Ga 1.49 1.49 -1.49", "Ga -1.49 -1.49 -1.49", "Ga 1.49 -1.49 1.49", "P 0.00 0.00 2.70", "P 2.70 0.00 0.00", "P -2.70 0.00 0.00", "P 0.00 -2.70 0.00", "P 0.00 0.00 -2.70", "P 0.00 2.70 0.00"], "highest_saddle": ["V 0.00 0.00 0.00", "P -0.59 2.18 -0.59", "P -0.66 -0.57 2.24", "P 2.24 -0.57 -0.66", "Ga 0.85 -2.20 0.85", "Ga 0.94 0.83 -2.23", "Ga -2.23 0.83 0.94", "Ga -1.93 -1.94 -1.93", "P -3.33 -0.59 -0.57", "P -0.57 -0.59 -3.34", "P -0.59 -3.36 -0.59", "P 2.14 2.13 2.14", "Ga 0.80 3.54 0.80", "Ga 0.79 0.80 3.55", "Ga 3.55 0.80 0.79"]}, "warnings_in_any_run_including_those_set_aside": {"cutoff_below_recommended": "The cutoff of 420 eV is below the recommended 500 eV.", "changed_orbitals": "An atom's p, d or f electrons moved to other orbitals or atoms between two SCF runs.", "changed_spin": "The magnetic moment of an atom or the cell changed by 0.2 Bohr magnetons between two SCF runs.", "neb_electronic_states": "The barrier may be based on energies from two different electronic states.", "neb_end_point": "The last end point is at least 0.357 eV higher than another geometry on the same side of the energy maximum, so the barrier from this end point is underestimated."}, "run_times": ["a first look at one charge, with several r²SCAN relaxations side by side, in our DFT code (65 atoms): 1,716 s on 16 vCPUs (AMD EPYC).", "a stretch of the search, which is many r²SCAN relaxations and elastic bands, in our DFT code, 6 runs (65 atoms): 4,935 to 7,293 s each on 16 vCPUs (AMD EPYC, Intel Xeon).", "r²SCAN single point, in our DFT code, 6 runs (65 atoms): 55 to 138 s each on 16 vCPUs (AMD EPYC, Intel Xeon).", "a stretch of the search, which is many r²SCAN relaxations and elastic bands, in our DFT code (217 atoms): 4,030 s on 32 vCPUs (AMD EPYC).", "r²SCAN single point, at the higher cutoff and on the finer mesh, in our DFT code, 2 runs (217 atoms): 483 to 650 s each on 16 vCPUs (AMD EPYC).", "r²SCAN single point, at the higher cutoff and on the finer mesh, in our DFT code (217 atoms): 542 s on 32 vCPUs (Intel Xeon).", "relaxations in r²SCAN and then in HSE06, in our DFT code (65 atoms): 571 s on 16 vCPUs (AMD EPYC).", "elastic bands in r²SCAN and then in HSE06, with their ends' relaxations, in our DFT code (65 atoms): 2,614 s on 16 vCPUs (AMD EPYC).", "elastic bands in r²SCAN and then in HSE06, with their ends' relaxations, in our DFT code, 2 runs (65 atoms): 1,715 to 1,883 s each on 32 vCPUs (AMD EPYC).", "HSE06 single point, in our DFT code (65 atoms): 451 s on 16 vCPUs (AMD EPYC)."]}